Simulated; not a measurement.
{"formula": "Sc6Sn2ON", "space_group": "Fm-3m", "property": "relaxed structure and formation energy", "method": {"name": "r²SCAN", "program": "dft", "known_error": "On compounds other than oxides and halides in our tests, it missed measured formation enthalpies by 0.06 eV per atom and volumes by 1.6% on average. Its competing phases and elements may have used any of our builds. Put on one zero, their energies agreed within 0.13 meV per atom in nine of ten, but about one magnetic run in fifty ended in another state."}, "notes": ["A learned potential took the relaxation's first steps, and DFT finished it. No distortion of lower symmetry was looked for, except any that an order of spins or orbitals brings, so the crystal may be unstable against one.", "The values with spin–orbit coupling rest on a further run, with no atom moved. All the others leave it out.", "The hull is built from a list of measured and predicted phases of these elements, in the same method. Most of those were relaxed by a learned potential and then loosely by DFT, which in a few left the potential's cell as it was.", "In our tests the cohesive energies of 22 transition metals missed by 0.4 eV per atom on average, and a compound carries its elements' errors in proportion.", "The states at the Fermi level are averaged over about 0.1 eV.", "Our list of phases has no other structure of this formula, so none was compared."], "values": {"formation_energy_eV_per_atom": -1.458, "energy_above_hull_meV_per_atom": 51, "cohesive_energy_eV_per_atom": 5.29, "band_gap_eV": 0.0, "states_at_fermi_level_per_eV_per_atom": 0.73, "unenhanced_sommerfeld_coefficient_mJ_per_K2_per_mol_of_atoms": 1.73, "density_g_per_cm3": 5.1, "volume_Å3_per_atom": 17.49, "magnetic_order": "none", "formation_energy_with_spin_orbit_eV_per_atom": -1.459, "band_gap_with_spin_orbit_eV": 0.0, "states_at_fermi_level_with_spin_orbit_per_eV_per_atom": 0.73, "dimensions_of_bonding": 3, "is_polar": false, "nearest_neighbours_Å": {"Sc–N": 2.2, "Sc–O": 2.24, "Sc–Sn": 3.14}, "neighbours": {"Sc": "1 N at 2.20 Å, 1 O at 2.24 Å (N–Sc–O 180°), 8 Sc (4 at 3.11 and 4 at 3.17 Å) and 4 Sn at 3.14 Å", "Sn": "12 Sc at 3.14 Å [cuboctahedron]", "O": "6 Sc at 2.24 Å [OSc₆ octahedron]", "N": "6 Sc at 2.20 Å [NSc₆ octahedron]"}, "lowest_mixture_of_other_formulas": [{"formula": "Sc5Sn3", "space_group": "P6_3/mcm", "share_of_atoms": 0.4, "formation_energy_eV_per_atom": -0.753, "structure_is_from": "the Materials Project"}, {"formula": "Sc2ON", "space_group": "R-3m", "share_of_atoms": 0.4, "formation_energy_eV_per_atom": -2.767, "structure_is_by_analogy": true}, {"formula": "Sc3Sn", "space_group": "P6_3/mmc", "share_of_atoms": 0.2, "formation_energy_eV_per_atom": -0.509, "structure_is_from": "the Materials Project"}], "energy_above_that_mixture_meV_per_atom": 51}, "structure": {"cell": {"a": 8.877}, "sites": [["Sc", "24e", 0.2524, 0, 0], ["Sn", "8c", 0.25, 0.25, 0.25], ["O", "4a", 0, 0, 0], ["N", "4b", 0.5, 0.5, 0.5]], "relaxed_in": "r²SCAN", "before_relaxation": {"source": "a calculated one from the Alexandria database", "space_group": "Fm-3m", "cell": {"a": 8.919}, "sites": [["Sc", "24e", 0.2524, 0, 0], ["Sn", "8c", 0.25, 0.25, 0.25], ["O", "4a", 0, 0, 0], ["N", "4b", 0.5, 0.5, 0.5]]}}, "notes_on_the_results": {"notes": ["The formation energy is relative to hcp Sc (ferromagnetic in r²SCAN, unlike the real metal; the moments lower that metal by about 40 meV per Sc atom), grey Sn, O₂ molecules and N₂ molecules.", "No lower state came from starting with parallel or opposed spins."]}, "run_times": {"relaxation_and_ground_state": ["The learned potential PET-MAD, first guess at the structure, which DFT may not use (10 atoms): 13 s on 4 vCPUs (AMD EPYC).", "r²SCAN single point, 8 runs (10 atoms): from 5 s (6×6×6 k-mesh, light settings) to 42 s (6×6×6 k-mesh, spin-polarised, light settings) on 4 vCPUs (AMD EPYC), summing to 1.8 min.", "r²SCAN single point, 3 runs (20 atoms, 108 k-points, spin-polarised, light settings): 7 to 11 s each on 16 vCPUs (AMD EPYC), summing to 29 s.", "r²SCAN relaxation (10 atoms, 6×6×6 k-mesh, 4 steps): 11 s on 4 vCPUs (AMD EPYC).", "r²SCAN single point with band energies (10 atoms, 7×7×7 k-mesh, bands at 68 k-points): 12 s on 4 vCPUs (AMD EPYC).", "r²SCAN single point with density of states (10 atoms, 5×5×5 k-mesh, 10×10×10 k-mesh for the density of states): 8 s on 4 vCPUs (AMD EPYC).", "r²SCAN+SOC single point with density of states (10 atoms, 5×5×5 k-mesh, 10×10×10 k-mesh for the density of states): 15 s on 16 vCPUs (AMD EPYC).", "Together these used 22 vCPU-minutes."]}}